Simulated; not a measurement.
{"formula": "BaNiPuO6", "space_group": "P2_1/c", "property": "band gap", "method": {"name": "HSE06, without phonons or spin–orbit coupling", "program": "dft", "known_error": "We have no test on such magnets, and in our tests on four magnetic dioxides of actinides HSE06 missed the measured gap by 0.3 eV on average."}, "notes": ["The least direct gap is taken within one spin.", "Spin–orbit coupling, which is left out, splits a partly filled f shell, and may change this gap markedly.", "Coordinates of k are in the reciprocal axes of the conventional cell.", "The remaining notes are on the crystal's structure and ground state.", "A partly filled 5f shell has several states in r²SCAN, and a calculation can end in one that is up to 0.1 eV per atom above the lowest, with another gap and another ranking of the magnetic orders. An order of the 5f electrons can distort a crystal far more here than it really does: in our tests it strained a cubic one by 3.5%.", "r²SCAN puts the filled 5f levels of plutonium too high and the empty ones too low, so the real gap may be much wider than r²SCAN's, as it was by 1.5 to 2 eV in our tests of three dioxides.", "r²SCAN+U can choose the wrong magnetic order, or give one to a crystal that really has none."], "caution": "The crystal's structure or ground state is in some doubt; see the notes after the results.", "structure": {"cell": {"a": 5.174, "b": 9.123, "c": 11.753, "beta": 90.65}, "sites": [["Ba", "4e", 0.2219, 0.24, 0.0046], ["Ni", "4e", 0.2578, 0.5866, 0.7488], ["Pu", "4e", 0.2492, 0.5792, 0.2398], ["O", "4e", 0.0489, 0.0579, 0.8417], ["O", "4e", 0.0551, 0.0608, 0.3571], ["O", "4e", 0.1207, 0.7449, 0.831], ["O", "4e", 0.3867, 0.7329, 0.1426], ["O", "4e", 0.4319, 0.0578, 0.1624], ["O", "4e", 0.4441, 0.0836, 0.6579]], "relaxed_in": "r²SCAN+U (U = 2.4 eV on Ni)", "starting_structure": "a calculated one from the Alexandria database"}, "values": {"band_gap_eV": 2.19, "gap_type": "indirect", "valence_top_at": "zone-boundary point k = (0.5, 0, −0.5)", "conduction_bottom_at": "Γ", "least_direct_gap_eV": 2.24, "least_direct_gap_at": "zone-boundary point k = (0, 0, 0.5)", "band_gap_with_spin_orbit_eV": null, "sizes_of_the_largest_moments_within_atomic_spheres_μB": {"Pu": 1.3, "Ni": 0.91, "O": 0.18}}, "ground_state": {"method": "r²SCAN+U", "program": "dft", "energy_above_hull_meV_per_atom": 108, "band_gap_eV": 0.94, "band_gap_with_spin_orbit_eV": 0.86, "magnetic_order": "ferrimagnetic", "kind_of_order_is_decided_in_this_method": false}, "notes_on_the_results": {"notes": ["Both edges belong to the majority spin.", "HSE06 with spin–orbit coupling isn't set up here for magnets. The change that the coupling makes in r²SCAN+U would leave a gap of 2.11 eV, but what it does to this partly filled shell there needn't hold in HSE06.", "The remaining notes are on the crystal's structure and ground state.", "The crystal's relaxation began in space group P-31c with 18 atoms in the primitive cell, and didn't keep that symmetry.", "The ground state's moments on plutonium are the spins alone, without the orbital moments that spin–orbit coupling brings. The real moments on plutonium, and their order, may be quite different, or they may vanish.", "The magnetic order is undecided, since the lowest states are too close to rank with confidence.", "The gap depends on the order: in r²SCAN+U and on the same k-points, another state, with opposed spins and no net moment, has a gap that is 0.15 eV wider."]}, "run_times": {"this_property": ["HSE06 single point with band energies, 2 runs (36 atoms, 16 k-points, bands at 5 k-points, spin-polarised): 33 min each on 32 vCPUs (Intel Xeon).", "PBEsol+U single point, 2 runs (36 atoms, 6 k-points, spin-polarised): 2.2 to 2.6 min each on 4 vCPUs (Intel Xeon).", "PBEsol+U search for the lowest filling of the orbitals (36 atoms, 6 k-points, spin-polarised, light settings): 9.1 min on 4 vCPUs (Intel Xeon).", "Together these used 36 vCPU-hours."]}}